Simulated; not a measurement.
{"formula": "VRh5Pt6", "space_group": "Immm", "property": "magnetocrystalline anisotropy and orbital moments", "method": {"name": "r²SCAN with spin–orbit coupling, in the projected form, by second variation, summed by tetrahedra", "program": "dft", "known_error": "On 20 ferromagnetic metals in our tests, given their measured structures and orders, it had the measured easy direction for 16 and the anisotropy constant within a factor of two for 10, but another order can reverse its sign. r²SCAN has no unique form for spins that can tilt. On 60 random magnets with small cells, in the DFT code but with smearing, older PAW data and coarser k-meshes, the spin–orbit part in its multicollinear form, which we trust less, differed from the projected form's by a median of 21%, and had the other sign for 6. In the projected form, second variation came within 10% of self-consistent runs for 56 of the 58 of those that had both."}, "notes": ["With so heavy an element, second variation can be a third off a self-consistent result.", "The anisotropy is for 0 K, and includes the dipolar energy. We haven't tested the orbital moments against measurements.", "An element's sites are numbered as they come in the structure."], "caution": "Some of these results are doubtful; see the notes after them.", "structure": {"cell": {"a": 3.846, "b": 7.771, "c": 11.571}, "sites": [["V", "2a", 0, 0, 0], ["Rh", "2d", 0.5, 0, 0.5], ["Rh", "4i", 0, 0, 0.3384], ["Rh", "4j", 0.5, 0, 0.161], ["Pt", "4h", 0, 0.2577, 0.5], ["Pt", "8l", 0, 0.2463, 0.1663]], "relaxed_in": "r²SCAN", "starting_structure": "a calculated one from the Alexandria database"}, "values": {"anisotropy_constant_MJ_per_m3": 0.15, "anisotropy_energy_meV_per_magnetic_atom": 0.16, "easy_axis": "a", "hard_axis": "c", "direction_is_clear_of_the_k_point_error": false, "spin_magnetisation_T": 0.06, "orbital_moments_μB": {"spins along a": {"V": 0.028, "Rh1": 0.022, "Rh2": 0.011, "Rh3": 0.018, "Pt1": 0.017, "Pt2": 0.02}, "spins along b": {"V": 0.002, "Rh1": 0.02, "Rh2": 0.016, "Rh3": 0.022, "Pt1": 0.019, "Pt2": 0.015}}}, "ground_state": {"method": "r²SCAN", "program": "dft", "energy_above_hull_meV_per_atom": 40, "magnetic_order": "ferrimagnetic", "kind_of_order_is_decided_in_this_method": false}, "notes_on_the_results": {"notes": ["Spin–orbit coupling is added to the collinear state by second variation. In r²SCAN the spin moments within atomic spheres are V −0.61, Rh1 0.30, Rh2 0.13, Rh3 0.21, Pt1 0.11, Pt2 0.10 μB. The magnetic atoms are taken to be those of V.", "The easiest direction comes out as a. Spins along b cost 0.164 meV per magnetic atom more, and along c, the hardest, 0.307. The barrier between the first two is K = 0.152 MJ/m³, to within about 0.080 from the k-points and how they are summed. K is too near its error, so which direction is easier isn't settled.", "In meV per magnetic atom, the energy along b less that along a is made of +0.336 from spin–orbit coupling in second variation with smearing, −0.172 from removing the smearing and +0.001 from the dipolar fields between the atoms (without a sample's shape). Half the change in each element's spin–orbit energy is V −0.029, Rh +0.025, Pt +0.467. That splits what two elements cause together equally between them, and would add up to the first part if second order were exact. Here the shares add up to +0.463, which is far from it, so they are at best a rough guide to which element causes the anisotropy.", "Orbital moments are means over a site's atoms, projected on orthogonalised (Löwdin) atomic orbitals, in second variation, and positive where parallel to the atom's spin.", "The anisotropy field 2|K|/M would be 6.5 T and the hardness 7.40, but no field, magnetic hardness or energy product is given as a value, since K's sign isn't settled.", "The dipolar part is summed over the spin density of the run without spin–orbit coupling. It leaves out each atom's field on itself, taking an atom to be all the points that lie nearest to it.", "In its projected form, r²SCAN sees the spin density only along the direction that is being tested, so a tilt of the spins away from that direction has no exchange field.", "The moments in this calculation differ from the ground state's by up to 0.12 μB, so it may be in another electronic state, with another anisotropy.", "By the DFT code's own check, second variation's spin–orbit part may be off even in sign, through terms of higher order in the coupling or too coarse a k-mesh.", "The finest k-mesh has 10,125 points. The directions' energies are summed on it by tetrahedra, which have no smearing but converge more slowly with the k-mesh. The density, the spin and orbital moments and the elements' shares have a Gaussian smearing of 0.1 eV. The PAW data and the cutoff, of 627 eV, are the defaults of the DFT code.", "The remaining notes are on the crystal's structure and ground state.", "The magnetic order is undecided, since the lowest states are too close to rank with confidence. DFT often gives a metal weak moments that the real one lacks, so this one's may not be real.", "Spin–orbit coupling takes the ground state's largest spin moment from 0.44 to 0.22 μB."]}, "run_times": {"this_property": ["r²SCAN single point (12 atoms, 375 k-points, spin-polarised): 45 s on 8 vCPUs (Intel Xeon).", "NumPy and SciPy, dipolar sum over the spin density: 6 s on 8 vCPUs (Intel Xeon).", "r²SCAN single point with force-theorem magnetic anisotropy, continued from the converged state, 2 runs (12 atoms, 375 k-points, spin-polarised): 9.5 min (3,000-point k-mesh for the non-self-consistent bands) and 22 min (10,125-point k-mesh for the non-self-consistent bands) on 8 vCPUs (Intel Xeon).", "Together these used 4.3 vCPU-hours."]}}